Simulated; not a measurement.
{"formula": "Se2IBr", "space_group": "C2/c", "property": "spin–orbit splittings at the band edges", "method": {"name": "r²SCAN with spin–orbit coupling", "program": "dft", "known_error": "In our tests on 11 semiconductors with no atom heavier than tellurium, r²SCAN's split-off energies were typically 5% under the measured ones (in Carrier and Wei, arXiv:cond-mat/0403409), while its gaps are usually too narrow, and its spin splittings have had only one test against measurement (Sakano et al., arXiv:1205.3005)."}, "notes": ["The bands, and so the gap, were made self-consistent with spin–orbit coupling, with no atom moved.", "The crystal has an inversion, which with time reversal keeps every level twofold, so no band's spins are split.", "Coordinates of k are in the reciprocal axes of the conventional cell."], "caution": "The crystal's structure or ground state is in some doubt; see the notes after the results.", "values": {"r²SCAN_gap_without_the_coupling_eV": 0.76, "r²SCAN_gap_with_the_coupling_eV": 0.76, "valence_top_at": "near k = (0.47, 0.2, 0.47)", "conduction_bottom_at": "Γ", "valence_spin_splitting_meV": 0, "valence_spin_splitting_coefficient_α_eV_Å": 0, "conduction_spin_splitting_meV": 0, "conduction_spin_splitting_coefficient_α_eV_Å": 0}, "structure": {"cell": {"a": 8.581, "b": 8.247, "c": 8.186, "beta": 91.49}, "sites": [["Se", "8f", 0.2436, 0.1186, 0.45], ["I", "4e", 0, 0.6329, 0.25], ["Br", "4e", 0, 0.139, 0.25]], "relaxed_in": "r²SCAN+rVV10", "starting_structure": "a calculated one from the Alexandria database"}, "ground_state": {"method": "r²SCAN+rVV10", "program": "dft", "energy_above_hull_meV_per_atom": 84, "magnetic_order": "none"}, "notes_on_the_results": {"notes": ["Without the coupling, neither edge is a threefold level that lies clear of the other bands, so no split-off energy is given.", "The remaining notes are on the crystal's structure and ground state.", "The crystal's relaxation moved far from the starting structure.", "At its size, the gap in r²SCAN+rVV10 is typically 20 to 40% too narrow, by our tests, and can be under half the real one."]}, "run_times": {"this_property": ["r²SCAN single point, 2 runs (8 atoms): 12 s (32 k-points) and 27 s (147 k-points) on 4 vCPUs (Intel Xeon).", "r²SCAN single point with band energies (8 atoms, 96 k-points, bands at 150 k-points): 9 s on 16 vCPUs (Intel Xeon).", "r²SCAN single point with band energies, 3 runs (8 atoms, 96 k-points): from 27 s (bands at 15 k-points) to 41 s (bands at 54 k-points) on 4 vCPUs (Intel Xeon), summing to 99 s.", "r²SCAN+SOC single point with band energies (8 atoms, 72 k-points, with a search for the band edges over many further k-points): 23 s on 16 vCPUs (AMD EPYC).", "Together these used 18 vCPU-minutes."]}}